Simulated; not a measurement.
{"formula": "Cu3Zn(OH)6Cl2", "space_group": "P-3m1", "property": "Bader charges", "method": {"name": "r²SCAN+U+rVV10 (U = 3 eV on Cu), with Bader's analysis of the density", "program": "our DFT code", "known_error": "In our tests on over 100 crystals, our DFT code's and VASP's mean charges of an element differed by 0.01 e in the median, and by about 0.3 e at most, in perchlorates, where our DFT code's match a calculation with all the electrons."}, "notes": ["A Bader charge is not an oxidation state: in a salt it's usually smaller, and in an alloy it also counts how the atoms share the space.", "Our own script averages the atoms' charges, and gives any maximum of the density on a bond between two like atoms of a non-metal or metalloid to those atoms.", "The remaining notes are on the crystal's structure and ground state.", "In our tests on ten oxides and oxychlorides of divalent Cu, the gap in r²SCAN with a U missed measured ones by 0.4 eV on average, and was from 1.0 too narrow to 0.4 too wide.", "r²SCAN+U+rVV10 can choose the wrong magnetic order, or give one to a crystal that really has none."], "caution": "The crystal's structure or ground state is in some doubt; see the notes after the results.", "structure": {"cell": {"a": 6.246, "c": 5.672}, "sites": [["Cu", "3e", 0.5, 0, 0], ["Zn", "1a", 0, 0, 0], ["O", "6i", 0.1765, 0.8235, 0.1579], ["H", "6i", 0.1971, 0.8029, 0.325], ["Cl", "2d", "1/3", "2/3", 0.634]], "relaxed_in": "r²SCAN+U+rVV10 (U = 3 eV on Cu)", "starting_structure": "a calculated one from the Open Quantum Materials Database"}, "values": {"mean_charges_e": {"Cu": 1.23, "Zn": 1.43, "O": -1.21, "H": 0.6, "Cl": -0.74}, "mean_basin_volumes_Å3": {"Cu": 9.5, "Zn": 9.8, "O": 13.4, "H": 2.4, "Cl": 27.7}}, "ground_state": {"method": "r²SCAN+U+rVV10", "program": "our DFT code", "energy_above_hull_meV_per_atom": 5, "magnetic_order": "ferromagnetic", "kind_of_order_is_decided_in_this_method": false}, "notes_on_the_results": {"notes": ["The remaining notes are on the crystal's structure and ground state.", "The crystal lies 5 meV per atom above another structure of this formula, a measured one (COD 9013943) in space group R-3m.", "The magnetic order is undecided, since the lowest states are too close to rank with confidence."]}, "run_times": {"this_property": ["Our DFT code, r²SCAN+U+rVV10 single point with Bader charges (18 atoms, 288 k-points, spin-polarised): 26 s on 16 vCPUs (AMD EPYC)."]}}